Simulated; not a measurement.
{"material": "amorphous SiO₂/largely crystalline HfO₂ with an oxide layer of Mg", "family": "dipole layers between amorphous silica and largely crystalline hafnia", "design": {"dopant": "Mg", "codopant": null, "share": 50}, "added_cations_1e14_per_cm2": {"Mg": 7.26}, "method": "Learned potentials made this structure. NEP89 quenched the two films, and PET-MAD relaxed them, and then, with every mass set to 25 u, melted the middle of the stack at 5000 K, held it at 3200 K for 4.5 ps, cooled it to 1400 K in 9 ps and then to 100 K, and relaxed it. r²SCAN at 500 eV (PAW, Γ point, dipole correction) then relaxed it for up to 12 steps, towards 0.12 eV/Å. Atoms tagged 0 stayed where the potentials put them, and those tagged 2 moved as one body. A threshold shift is the vacuum step of a blank, which is the same stack with a layer of HfO₂, less this stack's.", "check_against_measurements": "This method missed its check: for six elements, differences between mean shifts were 0.32 V off, where 0.25 was allowed and predicting no change gives 0.44. That supports a large change's direction, and not its size. The other quantities are unchecked.", "limits": "There is no silicon channel, gate metal or fixed charge, and the layer was put at the interface by hand. The potentials have no explicit long-range electrostatics. PET-MAD's energies favour large dipoles more than r²SCAN's do, so it probably exaggerates differences between layers. The slab's free faces can set its gap.", "note": "This is one small glass. Its step scatters by about 0.8 V from glass to glass, so only the mean of many is a prediction. A state's shares are as the DFT code divides it among the atoms, and another division would give other shares.", "caution": "Some of these results are doubtful; see the notes after them.", "zero_of_the_shifts": "The blank only adds HfO₂ to HfO₂, which should shift nothing, yet its vacuum step lies 0.26 ± 0.05 V from that of the stack with no layer, for an unknown cause. So the zero of these shifts is unsure by about that much, and those from the blank were mostly more negative than the measured ones.", "threshold_shift_of_all_cells_V": {"mean": -0.404, "standard_error": 0.085, "cells": 128, "mean_from_the_stack_with_no_layer": -0.139}, "r2SCAN": {"vacuum_step_hafnia_less_silica_eV": -1.459, "slab_gap_eV": 4.326, "highest_filled_state_shares": {"O": 0.95, "Si": 0.04, "Hf": 0.0, "Mg": 0.01}, "lowest_empty_state_shares": {"O": 0.4, "Si": 0.0, "Hf": 0.6, "Mg": 0.0}, "threshold_shift_V": 0.432, "largest_force_left_eV_per_angstrom": 0.115, "dopants": {"Mg": {"effective_coordination_number": 3.93, "oxygen_bond_angstrom": 2.022, "share_of_its_oxygens_on_Si": 0.61, "share_of_its_oxygens_on_Hf": 0.43}}, "Si_O_Si_bridges": 42, "oxygens_on_one_Si": 12, "O_O_bonds": 0}, "structure_from_the_learned_potentials": {"cell_angstrom": [10.5, 10.5, 28.0], "elements": "O Si O Si O O O O O O Si O Si O O O O Si O Si O O O Si O O Si O O O O Si Si Si O O Si O Si O O O O O O O Si Si Si O Si O Si Si O Si O O O O Si O Si Si O O O O O O Si O O Hf O O O O O O O Hf O O Hf O O Hf Hf Hf Hf O O O O O Hf O O O O O Hf O Hf Hf Hf O Hf O Hf Hf O O O Hf O Hf Hf O O O O Hf O O O O O O Hf O O Hf O O Hf O O Hf Hf O O O O Mg Mg O O O Mg Mg O Mg O O Mg Mg Mg O", "tags": "1000110001011011010110111001100111110001110011100010011110000100000001001121121222111222111222112121122121211221121121122122122221122211211222111111111111111111", "positions_angstrom": [[1.485, 3.453, 10.202], [8.499, 0.38, 6.515], [6.005, 5.307, 8.108], [9.253, 5.872, 7.05], [5.327, 1.136, 14.496], [7.207, 3.502, 9.665], [2.183, 1.842, 8.296], [8.112, 10.235, 7.958], [0.698, 2.908, 6.376], [6.484, 9.044, 9.676], [9.8, 2.844, 7.223], [0.314, 5.624, 9.704], [1.018, 2.095, 9.421], [5.594, 0.103, 7.489], [1.205, 5.298, 12.212], [6.394, 2.601, 11.977], [1.512, 9.627, 7.965], [6.125, 8.573, 11.23], [10.091, 1.973, 8.559], [9.623, 6.733, 9.857], [4.808, 4.014, 10.282], [7.318, 10.379, 5.503], [6.509, 1.063, 9.738], [5.362, 3.956, 11.872], [4.886, 7.463, 11.054], [7.854, 5.862, 6.218], [1.434, 7.113, 6.201], [10.173, 10.264, 12.486], [10.174, 8.087, 10.437], [1.994, 0.681, 5.936], [9.397, 4.352, 7.589], [1.526, 6.701, 13.064], [10.075, 1.266, 11.878], [1.472, 5.024, 10.602], [5.685, 9.741, 12.19], [2.759, 8.562, 9.913], [5.011, 2.874, 6.3], [5.503, 6.865, 6.0], [4.252, 7.87, 6.008], [6.396, 5.189, 12.162], [2.306, 7.811, 12.11], [0.772, 1.01, 10.645], [9.069, 6.907, 8.314], [4.816, 9.271, 5.292], [8.638, 5.704, 13.53], [2.844, 5.905, 10.343], [4.615, 1.862, 15.711], [2.5, 8.381, 8.356], [2.096, 2.129, 6.692], [8.59, 2.023, 6.493], [3.317, 7.35, 10.895], [5.71, 4.23, 5.719], [5.738, 3.947, 8.984], [7.742, 6.104, 12.212], [4.097, 3.908, 12.786], [7.248, 2.183, 10.621], [0.263, 7.474, 13.63], [1.685, 7.072, 7.821], [0.053, 6.23, 6.082], [9.991, 10.393, 6.209], [1.025, 9.971, 6.435], [3.745, 3.229, 15.51], [6.66, 10.376, 8.671], [6.28, 5.552, 6.507], [3.852, 8.416, 7.475], [5.303, 1.534, 5.418], [3.381, 3.003, 6.266], [5.571, 2.79, 7.845], [1.128, 8.597, 5.606], [7.278, 7.711, 12.121], [5.718, 0.02, 5.866], [2.946, 6.941, 5.515], [2.331, 3.143, 17.75], [8.036, 9.445, 16.693], [6.261, 9.252, 20.888], [7.988, 5.615, 19.052], [2.63, 6.239, 14.132], [6.259, 4.005, 20.889], [8.667, 1.573, 11.094], [8.012, 3.679, 22.7], [8.011, 8.931, 22.701], [4.509, 5.12, 21.183], [4.44, 7.778, 18.583], [1.056, 0.402, 18.808], [9.613, 1.425, 18.554], [9.76, 9.254, 20.885], [1.018, 1.237, 22.648], [8.01, 10.368, 21.175], [0.959, 4.498, 16.959], [2.903, 1.396, 18.559], [7.954, 3.919, 16.886], [9.763, 1.279, 20.694], [4.512, 1.237, 22.647], [2.757, 4.007, 20.89], [5.781, 2.558, 16.717], [2.575, 8.636, 17.053], [4.511, 10.367, 21.176], [4.488, 0.035, 19.024], [1.008, 3.677, 22.708], [9.616, 8.514, 15.668], [4.648, 8.593, 15.344], [6.26, 6.53, 20.698], [2.76, 7.783, 22.279], [10.078, 3.088, 17.516], [2.76, 2.53, 22.275], [4.334, 4.07, 17.443], [9.76, 2.533, 22.276], [4.555, 2.617, 18.892], [0.515, 8.978, 17.333], [1.006, 8.93, 22.702], [1.01, 5.118, 21.182], [9.799, 6.545, 18.597], [3.724, 0.814, 16.672], [2.763, 1.284, 20.688], [7.978, 0.178, 19.036], [2.566, 6.906, 18.562], [4.506, 3.677, 22.703], [6.154, 6.529, 18.556], [4.715, 9.263, 17.203], [9.763, 4.002, 20.889], [8.003, 1.24, 22.645], [1.015, 5.342, 19.016], [1.016, 6.49, 22.652], [1.009, 10.37, 21.174], [9.281, 5.437, 16.778], [2.765, 6.533, 20.695], [2.759, 9.258, 20.893], [9.76, 6.529, 20.698], [8.012, 6.489, 22.653], [0.974, 8.042, 19.091], [6.225, 1.386, 18.557], [6.258, 1.28, 20.689], [4.511, 8.927, 22.701], [6.261, 7.781, 22.28], [8.173, 3.079, 15.131], [3.024, 5.636, 16.915], [9.76, 7.786, 22.277], [4.474, 5.335, 19.077], [6.311, 0.07, 17.015], [6.258, 2.532, 22.273], [8.012, 5.119, 21.18], [4.51, 6.487, 22.657], [10.308, 2.448, 12.888], [7.814, 2.644, 18.455], [7.684, 10.048, 14.675], [0.851, 9.327, 11.134], [9.328, 9.068, 13.761], [6.612, 8.059, 17.318], [0.75, 4.438, 15.01], [8.556, 5.949, 10.813], [3.183, 7.284, 15.59], [9.621, 3.908, 13.899], [0.764, 6.804, 16.931], [9.934, 6.571, 15.188], [9.163, 8.327, 18.121], [6.18, 5.084, 17.102], [5.678, 9.706, 14.072], [7.248, 1.552, 14.301], [2.728, 4.234, 14.061], [9.718, 0.174, 17.006]]}, "structure_after_r2SCAN": {"cell_angstrom": [10.5, 10.5, 28.0], "elements": "O Si O Si O O O O O O Si O Si O O O O Si O Si O O O Si O O Si O O O O Si Si Si O O Si O Si O O O O O O O Si Si Si O Si O Si Si O Si O O O O Si O Si Si O O O O O O Si O O Hf O O O O O O O Hf O O Hf O O Hf Hf Hf Hf O O O O O Hf O O O O O Hf O Hf Hf Hf O Hf O Hf Hf O O O Hf O Hf Hf O O O O Hf O O O O O O Hf O O Hf O O Hf O O Hf Hf O O O O Mg Mg O O O Mg Mg O Mg O O Mg Mg Mg O", "tags": "1000110001011011010110111001100111110001110011100010011110000100000001001121121222111222111222112121122121211221121121122122122221122211211222111111111111111111", "positions_angstrom": [[1.458, 3.464, 10.165], [8.499, 0.38, 6.515], [6.005, 5.307, 8.108], [9.253, 5.872, 7.05], [4.817, 1.256, 14.247], [7.182, 3.526, 9.7], [2.183, 1.842, 8.296], [8.112, 10.235, 7.958], [0.698, 2.908, 6.376], [6.428, 9.03, 9.63], [9.8, 2.844, 7.223], [0.23, 5.63, 9.697], [1.012, 2.087, 9.415], [5.594, 0.103, 7.489], [1.085, 5.295, 12.147], [6.283, 2.63, 11.981], [1.512, 9.627, 7.965], [5.998, 8.612, 11.169], [10.091, 1.973, 8.559], [9.56, 6.756, 9.856], [4.739, 3.986, 10.225], [7.318, 10.379, 5.503], [6.548, 1.053, 9.761], [5.217, 3.996, 11.823], [4.807, 7.452, 11.061], [7.854, 5.862, 6.218], [1.434, 7.113, 6.201], [10.044, 10.33, 12.492], [10.101, 8.103, 10.458], [1.994, 0.681, 5.936], [9.397, 4.352, 7.589], [1.325, 6.731, 12.979], [10.063, 1.339, 11.908], [1.41, 5.028, 10.553], [5.48, 9.815, 12.033], [2.763, 8.58, 9.902], [5.011, 2.874, 6.3], [5.503, 6.865, 6.0], [4.252, 7.87, 6.008], [6.24, 5.246, 12.064], [2.167, 7.83, 12.05], [0.73, 1.03, 10.66], [9.069, 6.907, 8.314], [4.816, 9.271, 5.292], [8.43, 5.747, 13.444], [2.78, 5.912, 10.328], [4.125, 1.973, 15.479], [2.5, 8.381, 8.356], [2.096, 2.129, 6.692], [8.59, 2.023, 6.493], [3.236, 7.358, 10.889], [5.71, 4.23, 5.719], [5.738, 3.947, 8.984], [7.581, 6.165, 12.13], [3.936, 3.952, 12.706], [7.205, 2.212, 10.646], [0.063, 7.536, 13.483], [1.685, 7.072, 7.821], [0.053, 6.23, 6.082], [9.991, 10.393, 6.209], [1.025, 9.971, 6.435], [3.233, 3.326, 15.305], [6.66, 10.376, 8.671], [6.28, 5.552, 6.507], [3.852, 8.416, 7.475], [5.303, 1.534, 5.418], [3.381, 3.003, 6.266], [5.571, 2.79, 7.845], [1.128, 8.597, 5.606], [7.175, 7.802, 12.098], [5.718, 0.02, 5.866], [2.946, 6.941, 5.515], [1.839, 3.277, 17.548], [7.545, 9.558, 16.397], [5.746, 9.426, 20.643], [7.479, 5.776, 18.824], [2.432, 6.242, 14.017], [5.744, 4.179, 20.644], [8.62, 1.706, 11.208], [7.497, 3.853, 22.455], [7.496, 9.104, 22.456], [3.994, 5.293, 20.938], [3.951, 7.911, 18.36], [0.545, 0.556, 18.579], [9.114, 1.543, 18.291], [9.245, 9.427, 20.64], [0.503, 1.41, 22.403], [7.495, 10.542, 20.93], [0.488, 4.618, 16.777], [2.4, 1.53, 18.317], [7.479, 4.025, 16.593], [9.248, 1.452, 20.449], [3.997, 1.41, 22.402], [2.242, 4.18, 20.645], [5.298, 2.679, 16.46], [2.092, 8.775, 16.845], [3.997, 10.54, 20.931], [3.99, 0.18, 18.785], [0.493, 3.85, 22.463], [9.101, 8.582, 15.379], [4.157, 8.75, 15.132], [5.746, 6.703, 20.453], [2.245, 7.956, 22.034], [9.591, 3.186, 17.23], [2.245, 2.704, 22.03], [3.856, 4.204, 17.213], [9.246, 2.706, 22.031], [4.062, 2.75, 18.639], [0.016, 9.098, 17.068], [0.491, 9.104, 22.457], [0.495, 5.291, 20.937], [9.283, 6.698, 18.351], [3.233, 0.938, 16.443], [2.248, 1.457, 20.443], [7.474, 0.337, 18.809], [2.062, 7.078, 18.347], [3.991, 3.851, 22.458], [5.662, 6.656, 18.303], [4.235, 9.402, 16.994], [9.248, 4.176, 20.644], [7.488, 1.414, 22.4], [0.498, 5.496, 18.783], [0.501, 6.663, 22.407], [0.494, 10.543, 20.93], [8.808, 5.541, 16.575], [2.25, 6.706, 20.45], [2.244, 9.431, 20.648], [9.245, 6.702, 20.453], [7.497, 6.662, 22.408], [0.446, 8.197, 18.848], [5.741, 1.525, 18.306], [5.744, 1.453, 20.444], [3.997, 9.1, 22.456], [5.746, 7.954, 22.035], [7.744, 3.154, 14.852], [2.524, 5.776, 16.75], [9.246, 7.959, 22.032], [4.003, 5.465, 18.843], [5.829, 0.2, 16.77], [5.743, 2.705, 22.028], [7.497, 5.292, 20.935], [3.996, 6.66, 22.412], [10.412, 2.546, 12.863], [7.325, 2.778, 18.166], [7.216, 10.2, 14.416], [0.75, 9.341, 11.214], [8.844, 9.136, 13.492], [6.108, 8.187, 17.067], [0.353, 4.637, 14.836], [8.42, 6.012, 10.755], [2.76, 7.397, 15.438], [9.346, 3.899, 13.782], [0.268, 6.966, 16.703], [9.568, 6.637, 14.963], [8.656, 8.471, 17.843], [5.7, 5.204, 16.855], [5.227, 9.835, 13.904], [6.725, 1.709, 13.923], [2.342, 4.254, 13.792], [9.205, 0.29, 16.744]]}, "notes_on_the_results": {"known_limit": "The melt's height was fixed by an assumed volume for each oxide, mostly near its crystal's, so the added thickness largely repeats that input, and says little about which volumes suit a glass. Also, the blank's own HfO₂ opens about two Si–O–Si bridges a cell, and leaves about four more oxygens on one Si, so a gain in bridges against the blank needn't mean that a layer makes any. "}, "run_times": ["melt and quench of 2 cells with the learned potential PET-MAD, 64 runs (160 atoms): 1,959 to 4,689 s each on 4 vCPUs (AMD EPYC, Intel Xeon).", "r²SCAN relaxation, 128 runs (160 atoms): 95 to 532 s each on 16 vCPUs (AMD EPYC, Intel Xeon).", "HSE06 single point, 4 runs (160 atoms): 400 to 609 s each on 16 vCPUs (AMD EPYC, Intel Xeon)."]}